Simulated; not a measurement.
{"material": "Zr₂Ni on GaAs(001)", "family": "metallic compounds on III–V and II–VI semiconductors", "design": {"semiconductor": "GaAs", "face": "(001)", "contact": "Zr2Ni"}, "name": "Zr₂Ni on GaAs(001)", "semiconductor": "GaAs", "semiconductor_face": "(001)", "contact": "Zr2Ni", "contact_structure": "relaxed from COD 1539772", "contact_space_group": "I4/mcm", "spin": "none, so any magnetic order is left out", "terminating_element": null, "segregated_element": null, "method": "Periodic cells of alternating semiconductor and contact, each with two interfaces and its own orientation of the contact, which takes the strain. The learned potential PET-MAD chose each cell's endings and arrangement. Our DFT code then relaxed all but the semiconductor's middle in r²SCAN (PAW, 480 eV). A barrier joins r²SCAN's Fermi level to the bulk's HSE06 band edges through the electrostatic potential in that middle, with spin–orbit coupling in the valence edge. It and the interface energy are means of the cell's two interfaces. The interface energy is against the bulk semiconductor and the strained contact, whose strain energy is the learned potential's, at the chemical potentials given, which are in the middle of any range that is left free, and against the pure element for any added atoms. That with no reservoir has each cell at the potentials that favour it least, of those that the two crystals allow. A relaxation has settled once its forces are under 0.12 eV/Å and the next step promises under 0.03 eV, or once they are under 0.35 eV/Å and two steps have gained under 0.03 eV.", "check_against_measurements": {"summary": "This method failed its comparison with measurements on such contacts. Against 47 published barriers of cleanly laid contacts on III–V crystals, nearly all pure metals and two on an antimony-covered face, it was 0.30 eV off (root mean square), and 0.19 eV too low on average. The difference between two contacts on one crystal was 0.22 eV off, which is worse than the 0.17 eV of predicting none, though the difference between two semiconductors under one metal did beat that. These compounds, the ordered alloys and interface energies are unchecked. So these values are this method's, and aren't known to be a real contact's.", "properties": {}}, "notes": ["arsenic's chemical potential is against its layers as r²SCAN relaxed them, which lie much further apart than in grey arsenic", "every interface is clean and at 0 K; the search lets the outer 3 to 4 Å of each crystal mix, which for a reactive metal can take up most or all of the contact, as that may be only 11 Å thick", "the search is short and can miss the lowest arrangement, and the barriers have no image lowering or band bending", "the k-mesh is shifted to leave out the zone's centre, so states at a band's very edge aren't sampled; a negative barrier means that the Fermi level lies in the band, and its size is rough", "VASP supplied the band edges' small steps from the k-mesh to the true extrema, and the spin–orbit shift"], "caution": "Some of these results are doubtful; see the notes after them.", "electron_barrier_eV": 0.53, "hole_barrier_eV": 0.7, "hse06_band_gap_eV": 1.23, "interface_energy_J_per_m2": -0.06, "interface_energy_with_no_reservoir_J_per_m2": 0.17, "values_are": "means over the cells", "cells_without_a_result": 0, "barrier_standard_error_eV": 0.15, "barrier_standard_error_is": "from the difference between a cell's two interfaces", "chemical_potentials_against_the_elements_eV": {"Ga": -0.45, "As": -0.45, "Zr": -0.23, "Ni": -0.47}, "cells": [{"contact_face": "(001)", "contact_strains_percent": [-2.0, -2.0], "area_angstrom2": 80.4, "formula": "As45Ga40Ni21Zr42", "electron_barrier_eV": 0.53, "hole_barrier_eV": 0.7, "interface_energy_J_per_m2": -0.06, "rough_electron_barriers_at_the_semiconductors_upper_and_lower_faces_from_the_field_in_its_middle_eV": [0.38, 0.67], "k_mesh": [4, 4, 1], "largest_force_eV_per_angstrom": 0.11, "relaxation_settled": true, "thickest_mixed_layer_angstrom": 1.2, "contact_atoms": 63, "contact_atoms_over_3.6_angstrom_from_the_semiconductors": 38, "structure_from_the_learned_potential": {"lattice_angstrom": [[4.01, 8.019, 0.0], [-8.019, 4.01, 0.0], [-2.16, -0.204, 38.225]], "species": ["Ni", "Ni", "Ni", "Ni", "Zr", "Zr", "Zr", "Zr", "Zr", "Zr", "Zr", "Zr", "Ni", "Ni", "As", "As", "As", "As", "As", "Ga", "Zr", "Zr", "Ga", "Ga", "Ga", "Ga", "As", "As", "As", "As", "As", "Ga", "Ga", "Ga", "Ga", "Ga", "As", "As", "As", "As", "As", "Ga", "Ga", "Ga", "Ga", "Ga", "As", "As", "As", "As", "As", "Ga", "Ga", "Ga", "Ga", "Ga", "As", "As", "As", "As", "As", "Ga", "Ga", "Ga", "Ga", "Ga", "As", "As", "As", "As", "As", "Ga", "Ga", "Ga", "Ga", "Ga", "As", "As", "As", "As", "As", "Ga", "Ga", "Ga", "Ga", "Ga", "As", "As", "As", "As", "As", "Ga", "Ga", "Ga", "Ga", "Ga", "As", "As", "As", "As", "As", "Ni", "Ni", "Ni", "Zr", "Zr", "Zr", "Zr", "Zr", "Zr", "Zr", "Zr", "Ni", "Ni", "Ni", "Ni", "Zr", "Zr", "Zr", "Zr", "Zr", "Zr", "Zr", "Zr", "Ni", "Ni", "Ni", "Ni", "Zr", "Zr", "Zr", "Zr", "Zr", "Zr", "Zr", "Zr", "Ni", "Ni", "Ni", "Ni", "Zr", "Zr", "Zr", "Zr", "Zr", "Zr", "Zr", "Zr"], "cartesian_positions_angstrom": [[-1.857, 2.188, -15.473], [-3.847, 8.242, -15.327], [0.162, 6.233, -15.268], [-5.875, 4.19, -15.174], [-1.447, 4.459, -13.966], [1.861, 4.467, -13.944], [-4.116, 5.902, -13.901], [0.419, 1.78, -13.847], [-1.564, 7.93, -13.844], [1.735, 7.989, -13.827], [-3.614, 10.549, -13.769], [-4.139, 2.607, -13.829], [0.142, 6.099, -12.722], [-5.834, 4.222, -12.489], [-1.843, 2.266, -12.184], [-5.822, 6.595, -11.899], [2.321, 6.179, -11.853], [-1.84, 9.874, -11.824], [-2.036, 6.17, -11.822], [-3.523, 4.171, -11.414], [-3.809, 8.168, -10.992], [0.134, 4.108, -10.904], [-7.187, 4.876, -10.591], [-1.339, 1.865, -9.726], [2.814, 6.073, -9.424], [-2.496, 9.963, -9.308], [-1.853, 4.091, -8.769], [-6.036, 7.894, -8.652], [-2.128, 7.673, -8.584], [-6.009, 4.111, -8.487], [2.017, 8.044, -8.364], [-3.889, 4.015, -7.209], [0.001, 4.052, -7.109], [-0.133, 8.009, -7.13], [-4.013, 7.954, -7.064], [-7.965, 4.056, -6.962], [-4.008, 2.019, -5.74], [-4.007, 5.955, -5.674], [-4.018, 9.998, -5.664], [0.013, 2.07, -5.638], [-0.004, 6.034, -5.677], [2.005, 6.015, -4.253], [-2.005, 2.005, -4.253], [-2.005, 6.015, -4.253], [-2.005, 10.024, -4.253], [-6.015, 6.015, -4.253], [2.005, 8.019, -2.835], [-2.005, 4.01, -2.835], [-2.005, 8.019, -2.835], [-6.015, 4.01, -2.835], [2.005, 4.01, -2.835], [-4.01, 8.019, -1.418], [4.01, 8.019, -1.418], [0.0, 4.01, -1.418], [0.0, 8.019, -1.418], [-4.01, 4.01, -1.418], [-4.01, 10.024, 0.0], [0.0, 2.005, 0.0], [0.0, 6.015, 0.0], [-4.01, 2.005, 0.0], [-4.01, 6.015, 0.0], [-2.005, 6.015, 1.418], [-2.005, 10.024, 1.418], [-6.015, 6.015, 1.418], [2.005, 6.015, 1.418], [-2.005, 2.005, 1.418], [-2.005, 8.019, 2.835], [-6.015, 4.01, 2.835], [2.005, 4.01, 2.835], [2.005, 8.019, 2.835], [-2.005, 4.01, 2.835], [0.0, 4.01, 4.253], [0.0, 8.019, 4.253], [-4.01, 4.01, 4.253], [-4.01, 8.019, 4.253], [0.0, 0.0, 4.253], [-0.012, 6.018, 5.68], [-4.011, 2.005, 5.69], [-4.001, 6.01, 5.68], [-4.003, 10.031, 5.682], [-0.009, 1.998, 5.682], [2.0, 6.059, 7.067], [-6.014, 5.976, 7.068], [-2.007, 10.007, 7.107], [-2.007, 6.017, 7.11], [-2.006, 2.027, 7.106], [-6.018, 8.022, 8.41], [-1.947, 8.009, 8.56], [2.003, 8.051, 8.553], [-2.065, 4.023, 8.56], [-6.013, 3.982, 8.555], [-4.033, 7.978, 9.799], [0.019, 4.059, 9.805], [-8.02, 4.014, 9.943], [0.042, 8.115, 10.035], [-4.052, 3.918, 10.036], [-4.244, 6.039, 11.393], [0.235, 5.997, 11.4], [-4.077, 9.747, 11.509], [0.05, 2.284, 11.509], [-0.006, 10.024, 11.683], [1.99, 4.031, 12.224], [-0.007, 0.002, 12.286], [-2.008, 6.023, 12.321], [-3.605, 4.256, 13.442], [-2.235, 10.405, 13.46], [-0.421, 7.782, 13.45], [-1.79, 1.633, 13.466], [-6.254, 5.676, 13.521], [2.236, 6.367, 13.526], [-0.371, 4.31, 13.531], [-3.656, 7.725, 13.528], [1.997, 4.013, 14.838], [-0.006, 0.002, 14.85], [-2.014, 6.016, 14.882], [-4.017, 2.006, 15.086], [-5.657, 3.72, 16.201], [0.31, 5.711, 16.197], [0.308, 2.326, 16.181], [-1.724, 8.382, 16.203], [-4.33, 9.702, 16.182], [-2.298, 3.648, 16.199], [1.635, 8.312, 16.205], [-4.334, 6.324, 16.195], [-4.019, 2.003, 17.623], [1.998, 4.012, 17.534], [-0.004, -0.004, 17.563], [-2.01, 6.016, 17.583], [-1.664, 1.654, 18.924], [-3.692, 7.707, 18.921], [-3.673, 4.345, 18.924], [2.32, 6.343, 18.922], [-0.346, 7.679, 18.935], [-6.339, 5.68, 18.912], [-2.355, 10.369, 18.927], [-0.327, 4.322, 18.92], [-0.009, -0.014, 20.279], [-2.011, 6.022, 20.263], [-4.016, 1.993, 20.231], [2.007, 4.014, 20.243], [-5.663, 3.722, 21.648], [0.317, 5.709, 21.639], [0.328, 2.299, 21.642], [-1.746, 8.385, 21.656], [-4.349, 9.72, 21.691], [-2.263, 3.622, 21.6], [1.648, 8.292, 21.662], [-4.334, 6.327, 21.646]]}, "structure_relaxed_in_r2scan": {"lattice_angstrom": [[4.01, 8.019, 0.0], [-8.019, 4.01, 0.0], [-2.15, -0.205, 38.197]], "species": ["Ni", "Ni", "Ni", "Ni", "Zr", "Zr", "Zr", "Zr", "Zr", "Zr", "Zr", "Zr", "Ni", "Ni", "As", "As", "As", "As", "As", "Ga", "Zr", "Zr", "Ga", "Ga", "Ga", "Ga", "As", "As", "As", "As", "As", "Ga", "Ga", "Ga", "Ga", "Ga", "As", "As", "As", "As", "As", "Ga", "Ga", "Ga", "Ga", "Ga", "As", "As", "As", "As", "As", "Ga", "Ga", "Ga", "Ga", "Ga", "As", "As", "As", "As", "As", "Ga", "Ga", "Ga", "Ga", "Ga", "As", "As", "As", "As", "As", "Ga", "Ga", "Ga", "Ga", "Ga", "As", "As", "As", "As", "As", "Ga", "Ga", "Ga", "Ga", "Ga", "As", "As", "As", "As", "As", "Ga", "Ga", "Ga", "Ga", "Ga", "As", "As", "As", "As", "As", "Ni", "Ni", "Ni", "Zr", "Zr", "Zr", "Zr", "Zr", "Zr", "Zr", "Zr", "Ni", "Ni", "Ni", "Ni", "Zr", "Zr", "Zr", "Zr", "Zr", "Zr", "Zr", "Zr", "Ni", "Ni", "Ni", "Ni", "Zr", "Zr", "Zr", "Zr", "Zr", "Zr", "Zr", "Zr", "Ni", "Ni", "Ni", "Ni", "Zr", "Zr", "Zr", "Zr", "Zr", "Zr", "Zr", "Zr"], "cartesian_positions_angstrom": [[-1.851, 2.19, -15.44], [-3.879, 8.214, -15.371], [0.154, 6.246, -15.266], [-5.898, 4.216, -15.206], [-1.468, 4.481, -13.984], [1.829, 4.481, -13.973], [-4.135, 5.921, -13.956], [0.412, 1.794, -13.848], [-1.587, 7.927, -13.848], [1.707, 7.985, -13.778], [-3.653, 10.564, -13.798], [-4.194, 2.598, -13.872], [0.105, 6.078, -12.668], [-5.841, 4.203, -12.445], [-1.845, 2.25, -12.166], [-5.838, 6.587, -11.926], [2.3, 6.13, -11.832], [-1.909, 9.858, -11.839], [-2.078, 6.183, -11.793], [-3.52, 4.18, -11.624], [-3.832, 8.133, -11.001], [0.162, 4.078, -10.922], [-7.182, 4.874, -10.578], [-1.31, 1.863, -9.7], [2.809, 6.079, -9.406], [-2.526, 9.97, -9.302], [-1.815, 4.085, -8.72], [-5.998, 7.896, -8.612], [-2.12, 7.687, -8.572], [-6.002, 4.113, -8.464], [2.002, 8.045, -8.341], [-3.867, 3.994, -7.206], [0.035, 4.066, -7.113], [-0.14, 8.015, -7.119], [-4.002, 7.942, -7.06], [-7.968, 4.059, -6.95], [-4.009, 2.015, -5.715], [-4.002, 5.946, -5.663], [-4.016, 9.995, -5.651], [0.015, 2.081, -5.628], [-0.004, 6.038, -5.663], [2.005, 6.015, -4.253], [-2.005, 2.005, -4.253], [-2.005, 6.015, -4.253], [-2.005, 10.024, -4.253], [-6.015, 6.015, -4.253], [2.005, 8.019, -2.835], [-2.005, 4.01, -2.835], [-2.005, 8.019, -2.835], [-6.015, 4.01, -2.835], [2.005, 4.01, -2.835], [-4.01, 8.019, -1.418], [4.01, 8.019, -1.418], [0.0, 4.01, -1.418], [0.0, 8.019, -1.418], [-4.01, 4.01, -1.418], [-4.01, 10.024, 0.0], [0.0, 2.005, 0.0], [0.0, 6.015, 0.0], [-4.01, 2.005, 0.0], [-4.01, 6.015, 0.0], [-2.005, 6.015, 1.418], [-2.005, 10.024, 1.418], [-6.015, 6.015, 1.418], [2.005, 6.015, 1.418], [-2.005, 2.005, 1.418], [-2.005, 8.019, 2.835], [-6.015, 4.01, 2.835], [2.005, 4.01, 2.835], [2.005, 8.019, 2.835], [-2.005, 4.01, 2.835], [0.0, 4.01, 4.253], [0.0, 8.019, 4.253], [-4.01, 4.01, 4.253], [-4.01, 8.019, 4.253], [0.0, 0.0, 4.253], [-0.015, 6.016, 5.671], [-4.012, 2.005, 5.678], [-3.999, 6.014, 5.671], [-4.005, 10.03, 5.671], [-0.008, 1.999, 5.671], [1.997, 6.047, 7.066], [-6.011, 5.981, 7.067], [-2.008, 10.006, 7.101], [-2.007, 6.014, 7.111], [-2.006, 2.024, 7.1], [-6.018, 8.019, 8.414], [-1.959, 8.012, 8.539], [1.988, 8.046, 8.531], [-2.057, 4.016, 8.539], [-6.005, 3.983, 8.532], [-4.034, 7.988, 9.826], [0.018, 4.04, 9.827], [-8.023, 4.011, 9.903], [0.02, 8.093, 10.035], [-4.036, 3.934, 10.036], [-4.226, 6.036, 11.374], [0.202, 5.991, 11.377], [-4.053, 9.756, 11.52], [0.025, 2.273, 11.523], [-0.008, 10.022, 11.667], [1.992, 4.015, 12.26], [-0.008, -0.001, 12.214], [-2.013, 6.013, 12.348], [-3.605, 4.268, 13.454], [-2.239, 10.422, 13.49], [-0.422, 7.758, 13.455], [-1.789, 1.607, 13.492], [-6.27, 5.679, 13.546], [2.243, 6.351, 13.548], [-0.372, 4.304, 13.561], [-3.657, 7.725, 13.554], [1.997, 4.01, 14.909], [-0.008, 0.002, 14.852], [-2.014, 6.014, 14.926], [-4.016, 2.003, 15.088], [-5.653, 3.711, 16.234], [0.316, 5.698, 16.211], [0.308, 2.328, 16.212], [-1.717, 8.378, 16.224], [-4.336, 9.702, 16.211], [-2.311, 3.65, 16.229], [1.627, 8.317, 16.243], [-4.34, 6.333, 16.211], [-4.019, 2.0, 17.627], [2.0, 4.012, 17.548], [-0.009, -0.005, 17.541], [-2.011, 6.018, 17.565], [-1.664, 1.659, 18.919], [-3.683, 7.706, 18.91], [-3.675, 4.356, 18.908], [2.314, 6.346, 18.921], [-0.351, 7.677, 18.922], [-6.33, 5.677, 18.902], [-2.357, 10.374, 18.915], [-0.34, 4.32, 18.905], [-0.01, -0.021, 20.278], [-2.013, 6.027, 20.273], [-4.023, 1.998, 20.221], [2.009, 4.013, 20.228], [-5.666, 3.7, 21.601], [0.31, 5.703, 21.601], [0.324, 2.306, 21.578], [-1.724, 8.393, 21.633], [-4.371, 9.716, 21.654], [-2.285, 3.632, 21.558], [1.627, 8.306, 21.62], [-4.33, 6.338, 21.605]]}}], "notes_on_the_results": {"notes": ["in cell 1 the two interfaces together are rich in the semiconductor's anions, as the search could choose among a face's endings and add atoms; a real contact with fewer to draw on could have another barrier", "a negative interface energy may mean that the two crystals gain by reacting, or may come from where a free chemical potential was put in its range. The barrier is that of the arrangements found, and another search could give a different one", "the search could add or remove atoms at the chemical potentials given, as if from a reservoir, and the interface energy includes what that gained; had the two crystals been their only source, with pure elements left over, the same cells would give 0.17 J/m², or less if those elements reacted in turn", "the calculated gap is 0.2 to 0.4 eV narrower than the measured one"]}, "run_times": ["structure search with the learned potential PET-MAD (148 atoms): 691 s on 16 vCPUs (AMD EPYC).", "r²SCAN relaxation in our DFT code (148 atoms): 227 s on 16 vCPUs (AMD EPYC).", "r²SCAN single point in our DFT code (148 atoms): 505 s on 60 vCPUs (AMD EPYC)."]}